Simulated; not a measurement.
{"formula": "TiMn2Rh3", "space_group": "Cmmm", "property": "relaxed structure and formation energy", "method": {"name": "r²SCAN", "program": "dft", "known_error": "On magnetic metals in our tests, it missed measured formation enthalpies by 0.08 eV per atom and volumes by 2% on average. Its competing phases and elements may have used any of our builds. Put on one zero, their energies agreed within 0.13 meV per atom in nine of ten, but about one magnetic run in fifty ended in another state."}, "notes": ["A learned potential took the relaxation's first steps, and DFT finished it. No distortion of lower symmetry was looked for, except any that an order of spins or orbitals brings, so the crystal may be unstable against one.", "The hull is built from a list of measured and predicted phases of these elements, in the same method. Most of those were relaxed by a learned potential and then loosely by DFT, which in a few left the potential's cell as it was.", "In our tests the cohesive energies of 22 transition metals missed by 0.4 eV per atom on average, and a compound carries its elements' errors in proportion.", "The states at the Fermi level are averaged over about 0.1 eV.", "A label such as Mn1 counts that element's sites, in the structure's order.", "The formation energy is relative to ω-Ti (lower in r²SCAN than its usual form), antiferromagnetic δ-Mn (lower in r²SCAN than its usual form) and fcc Rh.", "Our list of phases has no other structure of this formula, so none was compared.", "r²SCAN can give a metal moments that are too large, or that the real one lacks, and can choose the wrong order.", "r²SCAN's large moments on Mn made several metals' volumes over 5% too large in our tests."], "structure": {"cell": {"a": 4.328, "b": 12.947, "c": 6.114}, "sites": [["Ti", "4i", 0, 0.3374, 0], ["Mn", "2a", 0, 0, 0], ["Mn", "2d", 0, 0, 0.5], ["Mn", "4j", 0, 0.3332, 0.5], ["Rh", "4l", 0, 0.5, 0.2478], ["Rh", "8n", 0, 0.169, 0.2426]], "relaxed_in": "r²SCAN", "before_relaxation": {"source": "a guess, made by putting other elements into another crystal's structure, and relaxing or resizing it with learned potentials", "space_group": "Cmmm", "cell": {"a": 4.327, "b": 13.003, "c": 6.09}, "sites": [["Ti", "4i", 0, 0.3376, 0], ["Mn", "2a", 0, 0, 0], ["Mn", "2d", 0, 0, 0.5], ["Mn", "4j", 0, 0.3333, 0.5], ["Rh", "4l", 0, 0.5, 0.249], ["Rh", "8n", 0, 0.1689, 0.2438]]}}, "values": {"formation_energy_eV_per_atom": -0.679, "energy_above_hull_meV_per_atom": 0, "cohesive_energy_eV_per_atom": 5.26, "band_gap_eV": 0.0, "states_at_fermi_level_per_eV_per_atom": 0.23, "unenhanced_sommerfeld_coefficient_mJ_per_K2_per_mol_of_atoms": 0.54, "density_g_per_cm3": 9.04, "volume_Å3_per_atom": 14.27, "magnetic_order": "ferromagnetic", "kind_of_order_is_decided_in_this_method": true, "net_moment_μB_per_formula_unit": 9.24, "dimensions_of_bonding": 3, "is_polar": false, "nearest_neighbours_Å": {"Ti–Rh": 2.59, "Mn–Rh": 2.64}, "neighbours": {"Ti": "8 Rh (2 at 2.59, 4 at 2.62 and 2 at 2.64 Å), 4 Mn (2 at 3.02 and 2 at 3.06 Å) and 2 Ti at 3.13 Å", "Mn1": "8 Rh at 2.64 Å, 4 Ti at 3.02 Å and 2 Mn at 3.06 Å", "Mn2": "8 Rh (4 at 2.66 and 4 at 2.69 Å) and 6 Mn at 3.06 Å", "Mn3": "8 Rh (4 at 2.65 and 4 at 2.68 Å), 4 Mn (2 at 3.05 and 2 at 3.06 Å) and 2 Ti at 3.06 Å", "Rh1": "2 Ti at 2.59 Å, 6 Mn (2 at 2.64, 2 at 2.65 and 2 at 2.66 Å) and 6 Rh (1 at 3.03 and 5 at 3.08 Å)", "Rh2": "3 Ti (2 at 2.62 and 1 at 2.64 Å), 5 Mn at 2.64 to 2.69 Å and 6 Rh at 2.97 to 3.15 Å"}, "lowest_mixture_of_other_formulas": [{"formula": "TiMn5Rh6", "space_group": "Cmmm", "share_of_atoms": 0.5, "formation_energy_eV_per_atom": -0.562, "structure_is_by_analogy": true}, {"formula": "TiMnRh2", "space_group": "Fm-3m", "share_of_atoms": 0.5, "formation_energy_eV_per_atom": -0.756, "structure_is_from": "the Materials Project"}], "energy_above_that_mixture_meV_per_atom": -20}, "notes_on_the_results": {"notes": ["The relaxed crystal is itself among the listed phases, one built by analogy with a form of TiRh₃In₂.", "Its electrons could fill whole bands, but these overlap the next by at least 1.06 eV."]}, "run_times": {"relaxation_and_ground_state": ["The learned potential PET-OMat, first guess at the structure, which DFT may not use (12 atoms): 11 s on 4 vCPUs (AMD EPYC).", "r²SCAN single point, 6 runs (12 atoms, spin-polarised): from 14 s (48 k-points) to 23 s (192 k-points, light settings) on 4 vCPUs (Intel Xeon), summing to 2.0 min.", "r²SCAN single point, 19 runs (spin-polarised): from 12 s (24 atoms, 96 k-points, light settings) to 76 s (24 atoms, 288 k-points) on 16 vCPUs, summing to 8.1 min.", "r²SCAN relaxation, 7 runs (spin-polarised): from 14 s (12 atoms, 216 k-points, 6 steps) to 89 s (24 atoms, 288 k-points, 4 steps) on 16 vCPUs (Intel Xeon), summing to 4.7 min.", "r²SCAN single point with band energies (12 atoms, 540 k-points, bands at 238 k-points, spin-polarised): 26 s on 16 vCPUs (Intel Xeon).", "Together these used 3.7 vCPU-hours."]}}